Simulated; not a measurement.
{"formula": "Y2Cu2O2SeS", "space_group": "P4mm", "property": "Seebeck coefficient against doping and temperature", "of": {"carriers": "electrons"}, "method": {"name": "Boltzmann equation at a constant relaxation time, on HSE06's bands with spin–orbit coupling, as our own script fitted them to its levels and r²SCAN's", "program": "The DFT code and BoltzTraP2 26.3.1", "known_error": "In our only tests with gaps over 1 eV in r²SCAN, on three oxides and TiCoSb, whose gaps reach 2.2 eV, it fell short of all 14 measured coefficients, typically by a third. Our checks add no k-points between the lines that a note describes, so a value can occasionally be off by several times what they show, above all where many bands cross near an edge, as in a supercell."}, "notes": ["Each mass is that of one parabolic band with as many electrons and the same conductivity or Seebeck coefficient.", "The values without an axis are for grains of all orientations side by side.", "While one sign of carrier conducts, the coefficient depends on how the relaxation time changes with energy, and not on its length. The second set of values has scattering in proportion to the density of states, which in doped crystals missed measurements by more, nearly always falling short, and sometimes had the wrong sign.", "Doping only moves the Fermi level in the static crystal's bands, which is crude at 10²¹ per cm³. Phonon drag and polarons are left out, and whether the crystal can be so doped or so heated isn't calculated.", "The remaining notes are on the crystal's structure and ground state.", "r²SCAN puts Cu's and Ag's filled d levels too high, so such a compound's gap is typically 0.6 to 1.1 eV too narrow, and can close."], "caution": "Some of these results are doubtful; see the notes after them.", "values": {"net_doping_per_cm3": [1e+18, 1e+19, 1e+20, 1e+21], "seebeck_coefficient_microvolt_per_K": {"300 K": [-359, -174, -54, null], "600 K": [-455, -262, -106, null], "900 K": [-520, -326, -157, -94]}, "seebeck_coefficient_with_scattering_by_density_of_states_microvolt_per_K": {"300 K": [-308, -128, -20, null], "600 K": [-394, -202, -47, null], "900 K": [-447, -252, -79, 28]}, "seebeck_coefficient_by_axis_microvolt_per_K": {"a": {"300 K": [-360, -176, -57, null], "600 K": [-459, -266, -112, null], "900 K": [-526, -332, -163, -90]}, "c": {"300 K": [-354, -168, -42, null], "600 K": [-440, -246, -79, null], "900 K": [-494, -298, -123, -130]}}, "conductivity_over_relaxation_time_1e18_per_ohm_m_s": {"300 K": [0.078, 0.76, 6.2, null], "600 K": [0.07, 0.69, 5.9, null], "900 K": [0.061, 0.6, 5.3, 29]}, "conductivity_over_relaxation_time_by_axis_1e18_per_ohm_m_s": {"a": {"300 K": [0.092, 0.9, 7.6, null], "600 K": [0.084, 0.83, 7.3, null], "900 K": [0.075, 0.74, 6.7, 39]}, "c": {"300 K": [0.051, 0.49, 3.4, null], "600 K": [0.043, 0.41, 3.0, null], "900 K": [0.034, 0.33, 2.5, 9.9]}}, "fermi_level_above_the_conduction_band_bottom_eV": {"300 K": [-0.04, 0.03, 0.19, null], "600 K": [-0.14, -0.02, 0.17, null], "900 K": [-0.27, -0.09, 0.14, 0.49]}, "conductivity_mass_in_electron_masses": {"300 K": [0.36, 0.37, 0.45, null], "600 K": [0.4, 0.41, 0.48, null], "900 K": [0.46, 0.47, 0.53, 0.97]}, "seebeck_mass_in_electron_masses": {"300 K": [0.35, 0.35, 0.4, null], "600 K": [0.37, 0.38, 0.42, null], "900 K": [0.41, 0.42, 0.47, 1.1]}, "highest_power_factor_over_relaxation_time_1e10_W_per_m_K2_s": {"300 K": 2.4, "600 K": 10, "900 K": 26}, "doping_at_that_power_factor_per_cm3": {"300 K": 2e+19, "600 K": 8e+20, "900 K": 1e+21}, "seebeck_coefficient_at_that_power_factor_microvolt_per_K": {"300 K": -130, "600 K": -62, "900 K": -94}, "with_a_coefficient_of_at_least_100_microvolt_per_K": {"highest_power_factor_over_relaxation_time_1e10_W_per_m_K2_s": {"600 K": 6.7, "900 K": 16}, "doping_at_that_power_factor_per_cm3": {"600 K": 6e+19, "900 K": 4e+20}, "seebeck_coefficient_at_that_power_factor_microvolt_per_K": {"600 K": -131, "900 K": -101}}, "gap_of_these_bands_eV": 2.49}, "structure": {"cell": {"a": 3.842, "c": 8.544}, "sites": [["Y", "1a", 0, 0, 0], ["Y", "1b", 0.5, 0.5, 0.2635], ["Cu", "2c", 0.5, 0, 0.6544], ["O", "2c", 0.5, 0, 0.1316], ["Se", "1a", 0, 0, 0.46], ["S", "1b", 0.5, 0.5, 0.8146]], "relaxed_in": "r²SCAN", "starting_structure": "a calculated one from the Open Quantum Materials Database"}, "ground_state": {"method": "r²SCAN", "program": "dft", "energy_above_hull_meV_per_atom": 42, "magnetic_order": "none"}, "notes_on_the_results": {"notes": ["The bands are r²SCAN's, corrected by a fit to HSE06's own levels at 44 k-points. Near the edges the fit misses a point that is left out of it by about 2 meV, on average.", "The bands have a gap of 2.49 eV, against a gap of 1.83 eV in r²SCAN with spin–orbit coupling.", "Within 0.3 eV of their bottom, the conduction bands have minima at Γ (one valley).", "The sums count the calculated bands' states within 1.2 eV of the band edges, with BoltzTraP2's limit on the Fermi function's argument (fd._FD_XMAX) set to 60. For the second set, our script finds the mean squared velocity at each energy in bins of 0.005 meV, on up to eight randomly shifted k-meshes.", "BoltzTraP2 interpolated the bands from 417 k-points that symmetry leaves distinct, and misses further points near the edges by about 1 meV. The crystal's lattice planes lie up to 8.5 Å apart, so each k-point near a band edge was put on a line of 12 across the zone, at right angles to those planes. As a check, the sums were repeated with lines of half as many, and with a Fourier series that is smoother from one line to the next, each time with other random shifts. That changes the given tables of Seebeck coefficients and conductivities by 1% or less, with a coefficient's size taken as at least 86 μV/K and at most 500.", "A null Seebeck coefficient at one doping is where the Fermi level would lie over 0.5 eV beyond the gap, which wasn't calculated.", "The highest power factor is sought among the dopings of 10¹⁷ to 10²¹ per cm³ that give the coefficient the carriers' own sign, and leave the Fermi level within 0.5 eV of the gap. At 600 and 900 K it is still rising at one of those limits. At 600 and 900 K its coefficient is under 100 μV/K in size, so the carriers' own conduction of heat would leave a poor thermoelectric."]}, "run_times": {"this_property": ["r²SCAN+SOC single point with band energies, 4 runs (8 atoms, 72 k-points): from 9 s (bands at 49 k-points) to 24 s (bands at 61 k-points) on 16 vCPUs (Intel Xeon), summing to 70 s.", "r²SCAN+SOC single point with band energies, 2 runs (8 atoms, 72 k-points): 21 s (bands at 10 k-points) and 26 s (bands at 14 k-points) on 4 vCPUs (Intel Xeon).", "Gaussian-process model of a hybrid's correction to the bands, 3 runs: 2 s each on 4 vCPUs (Intel Xeon), summing to 6 s.", "HSE06+SOC single point with band energies, 2 runs (8 atoms, 36 k-points, light settings): 61 s (bands at 19 k-points) and 1.7 min (bands at 15 k-points) on 16 vCPUs (Intel Xeon).", "r²SCAN+SOC single point with band energies, 2 runs (8 atoms, 72 k-points): 44 s (bands at 127 k-points) and 46 s (bands at 126 k-points) on 16 vCPUs (Intel Xeon).", "BoltzTraP2, band interpolation and Boltzmann transport, 3 runs (8 atoms, 12 bands): from 15 s (309 irreducible k-points) to 25 s (417 irreducible k-points) on 4 vCPUs (AMD EPYC), summing to 61 s.", "BoltzTraP2, band interpolation and search for valleys (8 atoms, 12 bands, 170 irreducible k-points): 4 s on 4 vCPUs (AMD EPYC).", "Together these used 93 vCPU-minutes."]}}